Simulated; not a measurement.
{"formula": "Hf4ZnC2", "space_group": "Cmcm", "property": "plasma frequency and Fermi velocity", "method": {"name": "r²SCAN", "program": "The DFT code and BoltzTraP2 26.3.1", "known_error": "In our tests on 28 metals, its plasma frequencies missed the measured ones by 13% in the median and were mostly too high, most of all in the magnets Fe and FeSn, at 1.7 and 2.6 times the measured."}, "notes": ["BoltzTraP2 interpolated the bands from 430 irreducible k-points. The sums over the Fermi surface are at 300 K, without spin–orbit coupling. The plasma frequency is Drude's, unscreened. All electrons are taken to have one mean free path λ, which isn't calculated. Correlations that make electrons heavier are left out."], "values": {"plasma_frequency_eV": 3.36, "rms_fermi_velocity_1e5_m_per_s": 4.22, "resistivity_times_mean_free_path_1e-16_ohm_m2": 19.3, "lowest_plasma_frequency_eV": 2.28, "highest_plasma_frequency_eV": 4.62, "resistivity_times_mean_free_path_along_best_axis_1e-16_ohm_m2": 10.7, "resistivity_times_mean_free_path_along_worst_axis_1e-16_ohm_m2": 39.0}, "structure": {"cell": {"a": 3.364, "b": 11.14, "c": 11.698}, "sites": [["Hf", "4a", 0, 0, 0], ["Hf", "4c", 0, 0.4256, 0.25], ["Hf", "8f", 0, 0.2613, 0.6081], ["Zn", "4c", 0, 0.1119, 0.25], ["C", "8f", 0, 0.364, 0.0591]], "relaxed_in": "r²SCAN", "starting_structure": "a calculated one from the Alexandria database"}, "ground_state": {"method": "r²SCAN", "program": "dft", "energy_above_hull_meV_per_atom": 32, "magnetic_order": "none"}, "notes_on_the_results": {"notes": ["The plasma frequency is 4.62 eV along a, 2.68 along b and 2.28 along c, with a root mean square of 3.36. On their own k-mesh, these sums have 0.38 states per eV and atom at the Fermi level.", "The resistivity times λ is 10.7 × 10⁻¹⁶ Ω m² along a, 27.6 along b and 39.0 along c, with a harmonic mean of 19.3."]}, "run_times": {"this_property": ["r²SCAN single point with band energies, 5 runs (14 atoms, 192 k-points): from 13 s (bands at 190 k-points) to 44 s (bands at 320 k-points) on 16 vCPUs, summing to 1.8 min.", "BoltzTraP2, band interpolation and Boltzmann transport, 3 runs (14 atoms): from 3 s (7 bands, 68 irreducible k-points) to 4 s (8 bands, 430 irreducible k-points) on 4 vCPUs (Intel Xeon), summing to 10 s.", "Together these used 30 vCPU-minutes."]}}